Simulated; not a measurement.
{"formula": "C6H2KN3O7", "space_group": "P2_1/m", "property": "Seebeck coefficient against doping and temperature", "of": {"carriers": "electrons"}, "method": {"name": "Boltzmann equation at a constant relaxation time, on HSE06's bands with spin–orbit coupling, as our own script fitted them to its levels and r²SCAN's", "program": "The DFT code and BoltzTraP2 26.3.1", "known_error": "In our only tests with gaps over 1 eV in r²SCAN, on three oxides and TiCoSb, whose gaps reach 2.2 eV, it fell short of all 14 measured coefficients, typically by a third."}, "notes": ["BoltzTraP2 interpolated the bands from 704 k-points that symmetry leaves distinct, and misses further points near the edges by about 2 meV.", "Each mass is that of one parabolic band with as many electrons and the same conductivity or Seebeck coefficient.", "The values without an axis are for grains of all orientations side by side. In so low a symmetry the axes are the conductivity's principal ones, which are found anew at each doping and temperature.", "While one sign of carrier conducts, the coefficient depends on how the relaxation time changes with energy, and not on its length. The second set of values has scattering in proportion to the density of states, which in doped crystals missed measurements by more, nearly always falling short, and sometimes had the wrong sign.", "Doping only moves the Fermi level in the static crystal's bands, which is crude at 10²¹ per cm³. Phonon drag and polarons are left out, and whether the crystal can be so doped or so heated isn't calculated.", "The remaining notes are on the crystal's structure and ground state.", "The gap in r²SCAN+rVV10 is typically 20 to 30% too narrow, by our tests."], "caution": "Some of these results are doubtful; see the notes after them.", "values": {"seebeck_coefficient_microvolt_per_K": null}, "structure": {"cell": {"a": 4.271, "b": 10.503, "c": 9.555, "beta": 100.42}, "sites": [["K", "2e", 0.0406, 0.25, 0.3589], ["C", "2e", 0.2482, 0.25, 0.9032], ["C", "2e", 0.5651, 0.25, 0.6635], ["C", "4f", 0.3314, 0.1342, 0.8488], ["C", "4f", 0.4911, 0.1342, 0.7365], ["O", "2e", 0.661, 0.25, 0.5491], ["O", "4f", 0.0049, 0.1468, 0.0662], ["O", "4f", 0.2099, 0.5073, 0.3854], ["O", "4f", 0.4549, 0.5841, 0.7266], ["N", "2e", 0.0769, 0.25, 0.0187], ["N", "4f", 0.4177, 0.512, 0.3117], ["H", "4f", 0.2728, 0.0452, 0.895]], "relaxed_in": "r²SCAN+rVV10", "starting_structure": "a measured one from the Crystallography Open Database"}, "ground_state": {"method": "r²SCAN+rVV10", "program": "dft", "energy_above_hull_meV_per_atom": 652, "magnetic_order": "none"}, "notes_on_the_results": {"notes": ["The fit to HSE06's levels misses by more than our check allows. So the figures are only a guide, and aren't counted as this crystal's values.", "The electrons are so heavy that they may hop rather than move in bands, which the calculation assumes.", "The bands are r²SCAN's, corrected by a fit to HSE06's own levels at 61 k-points. Near the edges the fit misses a point that is left out of it by about 35 meV, on average.", "The bands have a gap of 2.66 eV, against a gap of 1.97 eV in r²SCAN with spin–orbit coupling.", "Within 0.3 eV of their bottom, the conduction bands have minima at the zone-boundary point k = (0.5, 0, −0.5) (one valley), at the zone-boundary point k = (0.5, 0.5, −0.5) (one valley, 0.02 eV higher) and at the zone-boundary point k = (0, 0, 0.5) (one valley, 0.03 eV higher). Here k is in the reciprocal axes of the conventional cell. Near the valence band's top the fit misses one of HSE06's own levels by 316 meV. Valleys with a barrier of under 15 meV between them count as one.", "The highest power factor is sought among the dopings of 10¹⁷ to 10²¹ per cm³ that give the coefficient the carriers' own sign, and leave the Fermi level within 0.5 eV of the gap. At 600 and 900 K it is still rising at one of those limits.", "The remaining notes are on the crystal's structure and ground state.", "Its volume ends 7% smaller and its cell's c ends 7% shorter than in the measured structure from which it began."]}, "run_times": {"this_property": ["r²SCAN single point (38 atoms, 24 k-points): 14 s on 4 vCPUs (AMD EPYC).", "r²SCAN single point (38 atoms, 96 k-points): 13 s on 16 vCPUs (AMD EPYC).", "r²SCAN single point with band energies, 3 runs (38 atoms, 24 k-points): from 9 s (bands at 15 k-points) to 20 s (bands at 87 k-points) on 16 vCPUs (AMD EPYC), summing to 41 s.", "r²SCAN+SOC single point with band energies, 14 runs (38 atoms, 24 k-points): from 23 s (bands at 36 k-points) to 3.0 min (bands at 67 k-points) on 16 vCPUs, summing to 16 min.", "Gaussian-process model of a hybrid's correction to the bands, 5 runs: 2 to 7 s each on 4 vCPUs (AMD EPYC), summing to 20 s.", "HSE06+SOC single point with band energies, 8 runs (38 atoms, 12 k-points, light settings): from 66 s (bands at 9 k-points) to 2.5 min (bands at 6 k-points) on 32 vCPUs, summing to 16 min.", "BoltzTraP2, band interpolation and Boltzmann transport (38 atoms, 10 bands, 704 irreducible k-points): 20 s on 4 vCPUs (AMD EPYC).", "BoltzTraP2, band interpolation and search for valleys (38 atoms, 10 bands, 704 irreducible k-points): 18 s on 4 vCPUs (AMD EPYC).", "Together these used 13 vCPU-hours."]}}